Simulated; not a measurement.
{"formula": "Ag3AsSe4", "space_group": "Pmn2_1", "property": "large polarons", "method": {"name": "r²SCAN+rVV10, by Fröhlich's model and Feynman's solution of it, from the band masses, the Born charges and the vibrations at Γ, with the response to a field in r²SCAN", "program": "dft", "known_error": "In our tests on six simple semiconductors and halides, the electrons' coupling lay within 20% of the value that follows from measurements in five (listed by Devreese, arXiv:cond-mat/0004497) and was half of it in CuCl (whose measured phonon we took from memory), and holes, edges of d or f bands and compounds of Pb, Bi or Po weren't tested."}, "notes": ["Spin–orbit coupling is left out. Where an edge is made of the levels of As or Se, other than s levels, it can change that carrier's mass severalfold, and the other values change with the mass.", "Masses are in electron masses, at the polar phonons' energy from each band edge, and α is the Fröhlich coupling. The model leaves out short-range forces, which can trap a carrier whatever its α.", "Here k is in the reciprocal vectors of the cell that is given.", "The remaining notes are on the crystal's structure and ground state.", "r²SCAN+rVV10 puts Cu's and Ag's filled d levels too high, so such a compound's gap is typically 0.6 to 1.1 eV too narrow, and can close."], "caution": "Some of these results are doubtful; see the notes after them.", "values": {"electron_frohlich_coupling": 0.208, "electron_polaron_binding_meV": 3.2, "electron_polaron_mass_m_e": 0.14, "hole_frohlich_coupling": 0.607, "hole_polaron_binding_meV": 9.3, "hole_polaron_mass_m_e": 1.1, "mean_longitudinal_polar_phonon_meV": 15}, "structure": {"cell": {"a": 7.97, "b": 7.409, "c": 6.664}, "sites": [["Ag", "2a", 0, 0.1627, 0], ["Ag", "4b", 0.2001, 0.2792, 0.3701], ["As", "2a", 0, 0.7996, 0.3993], ["Se", "2a", 0, 0.0755, 0.5756], ["Se", "2a", 0, 0.8132, 0.0466], ["Se", "4b", 0.2354, 0.6292, 0.4978]], "relaxed_in": "r²SCAN+rVV10", "starting_structure": "a guess, made by putting other elements into another crystal's structure, and relaxing or resizing it with learned potentials"}, "ground_state": {"method": "r²SCAN+rVV10", "program": "dft", "energy_above_hull_meV_per_atom": 39, "magnetic_order": "none"}, "notes_on_the_results": {"notes": ["ε∞ is 10.58 and ε₀ is 13.1, and 1/ε∞ − 1/ε₀, as a mean over directions, is 0.0181. The longitudinal polar modes that screen most lie between 7 and 34 meV. One mean stands for them only roughly.", "Electrons, at Γ: the conductivity mass is 0.13, and α uses ⟨√m⟩² = 0.13. Summed over the polar modes, α is 0.21, and with a mean phonon of 15 meV the length √(ħ/2mω) is 43.1 Å. The polaron is bound by 3.2 meV, and its mass is 0.14.", "Holes, at a point near k = (0, 0, 0.39): the conductivity mass is 0.98, and α uses ⟨√m⟩² = 1.2. Summed over the polar modes, α is 0.61, and with a mean phonon of 15 meV the length √(ħ/2mω) is 14.7 Å. The polaron is bound by 9.3 meV, and its mass is 1.1. With the band's anisotropy, the coupling is taken to add to the polaron's mass as α = 0.78 would in a round band. By direction and band, the masses run from about 0.42 to 3.8 or more, so one mass stands for them only roughly.", "The lowest vibration at Γ, at 7 cm⁻¹, is too near zero to tell whether the crystal would distort.", "The stiffness against its softest strain is too small, or too uncertain, to tell whether the structure is mechanically stable.", "With so narrow a calculated gap, ε∞ and a light band's mass can be far off, and the polarons' values with them.", "The remaining notes are on the crystal's structure and ground state.", "An estimate puts this formula's other structure higher. It rests on a stored DFT result in the DFT code's r²SCAN, shifted by a fit to the scale of the DFT code's r²SCAN+rVV10. Only the shift depends on a structure that a learned potential relaxed."]}, "run_times": {"this_property": ["r²SCAN+rVV10 finite-difference Γ-point phonons with their ground state (16 atoms, 120 k-points): 11 min on 16 vCPUs (Intel Xeon).", "r²SCAN DFPT permittivity and Born charges with their ground state (16 atoms, 120 k-points, further k-points of its own for the field's response): 3.4 min on 16 vCPUs (AMD EPYC).", "r²SCAN+rVV10 single point with band energies, 2 runs (16 atoms, 72 k-points): 57 s (bands at 56 k-points) and 66 s (bands at 106 k-points) on 16 vCPUs (Intel Xeon).", "r²SCAN+rVV10 single point with band energies (16 atoms, 72 k-points, bands at 1 k-point): 52 s on 4 vCPUs (Intel Xeon).", "Together these used 4.4 vCPU-hours."]}}